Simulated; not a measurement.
{"subject": "A step of wet etching: the Al–N bond of AlCl₂(H₂O)–NHAl(OH)₂(H₂O), attacked in water by HCl, with 3 further water molecules", "context": "The cluster is a free molecule that stands for one site of AlN, with no lattice to hold it. A metal starts with at most four neighbours here, fewer than it has in many solids, and so may react far more easily than its film. Its levels include its uptake of water, which is taken to be fast, so they aren't like for like with a nonmetal's. It can take up only the case's own few waters, which it shares with any second metal, so it may still have too few. The etchant is met in hydrochloric acid and the SC-2 clean. Clusters and etchants are crossed systematically, so this needn't be a workable etch, and one step's rate isn't a film's etch rate.", "cluster_smiles": "[OH][Al]([OH])(<-[OH2])[NH:2][Al:1](<-[OH2])([Cl])[Cl]", "etchant_smiles": "[ClH:3]", "numbered_atoms": "1 is the centre, 2 leaves it, and 3 or an atom like it attacks. Protons on N, O, S and halogens are free to move, so the names are of the starting forms.", "total_charge": 0, "method": {"search": "A learned potential (OrbMol-v2), with a correction for the solvent that we fitted to DFT, searched at random for the complexes, intermediates and saddles, with protons passing directly or by way of the other molecules. It kept only paths on which the named etchant breaks the named bond, though a water may bind the centre too, and which leave the cluster's other bonds whole. So an attack by another of the molecules, on another bond or on a capping group may be faster. It also left out structures with a further bridge to a metal, which can be much lower. Most of that search ran on a quicker network that we taught to copy the potential, which then refined the lowest. A second search tried more of the waters on each metal, and other ways of sharing them and their protons, at the minima and saddles of the likelier paths, and a third did so again at those that then seemed to decide the barrier. DFT converged those that seemed clearly lower, and ωB97M-V chose among them. B3LYP-D4 binds each of a metal's ligands about 10 kJ/mol more weakly than ωB97M-V. That, and its liking for H₃O⁺, were then allowed for in choosing those forms, the paths and the side wells. All structures are closed shells, so no path by way of radicals, or of the solid's own electrons and holes, was searched.", "structures_and_vibrations": "B3LYP-D4 in PySCF, in a C-PCM continuum of water with SMD's radii (but at least 2 Å for metals), then converged the lowest candidates, followed each saddle downhill to both its ends by relaxations in short steps, and gave the vibrations, by differences of its forces. Its basis is def2-SVP on H to F, and def2-TZVP on heavier atoms without the main groups' f functions, with diffuse functions on N, chalcogens and halogens. Every structure, vibration and energy here is from DFT or beyond. ", "energies": "Final energies are single points by PySCF, in the def2-TZVPD basis with density fitting, in SMD's continuum of water at 25 °C, with SMD18's radii for Br and I and at least 2 Å for each metal. Elements past Kr have def2's scalar-relativistic core potentials, and there is no other relativity, no spin–orbit coupling and no counterpoise correction. The second continuum is C-PCM, with 1.2 times the van der Waals radii (1.32 Å for H, and at least 2.4 Å for metals) and no surface tensions. The values in a vacuum are on the same structures. There most ions with two or more negative charges don't bind their last electrons, which only the basis holds in. CCSD(T) is a composite estimate of its basis limit in a vacuum, with ωB97M-V's solvation energy added: Hartree–Fock in quadruple zeta, MP2's correlation extrapolated from triple and quadruple zeta (both by PySCF), and Psi4's DLPNO-CCSD(T) less its local MP2 in triple zeta, with its normal cut-offs, but for a tight one on pairs and looser ones on triples. The bases are jun-cc-pV(n+d)Z for H, B to F and Al to Cl, cc-pwCVnZ for the d block, and aug-cc-pwCVnZ less its highest diffuse shell for the heavier p block, with core potentials from Cu on. The d block's outer cores and the heavier p block's d shells are correlated, and other cores are frozen. On 14 small reactions of ours, the local approximation was 0.014 eV (0.6% of their mean size) from canonical CCSD(T) on average, and at most 0.04 eV (3%), and bound every complex a little too weakly.", "charges_and_bond_orders": "Charges, Wiberg's bond orders (both in intrinsic atomic orbitals) and frontier levels are ωB97M-V's in SMD. Atoms are numbered by their lines in that point's own structure, and angles are in degrees.", "free_energies": "A free energy adds to each method's energy the zero-point and thermal terms of a rigid rotor and harmonic oscillator, with Grimme's free-rotor entropy for soft modes, at 1 mol/L. Each state is the lowest arrangement that was found for it, with no symmetry number or entropy of conformers, so values are for one bond. Changes of conformer and of hydrogen bonds, the moves of protons away from an intermediate's centre or within the reactants' and products' complexes, and a metal's uptake of water are all taken to be fast.", "barriers_and_rates": "The barrier is the largest rise in free energy along the path, from the separate reactants, their complex, or any intermediate that is reached before that rise's top. B3LYP-D4, with estimated thermal terms, judges which minima off the path are so reached. But where such a minimum seemed deep enough to raise the barrier, and its way in lay within about 30 kJ/mol of that top, ωB97M-V at 25 °C settles it for all methods. Every method's barrier is along the path that is lowest by ωB97M-V, which needn't be its own lowest. Rates are Eyring's, with no tunnelling or recrossing. The continuum is that of pure water at 25 °C at every temperature, which is a rough stand-in for a hot or concentrated bath, and its own entropy is counted in the energy. Bringing molecules together costs a gas's entropy here, so a barrier from the separate reactants probably grows too fast with temperature, by roughly 15 kJ/mol in 100 K, and these rates give no reliable activation energy."}, "known_errors": "These calculations missed their check against measurements, in every method. On 31 measured rates of molecules in water, ωB97M-V's barriers are 13 kJ/mol (17%) off on average, which is over a hundredfold in rate. It orders 49 of 53 clearly different pairs of molecules' rates rightly, but its differences are about as far off as the measured ones are large. Against 19 etch rates of Si, Ge and their compounds, each taken as one site's barrier, it's 27 kJ/mol (30%) off, and orders only 16 of 21 clear pairs rightly, so it doesn't predict selectivities. Its 22 activation energies are 30 kJ/mol (51%) too low on average. No molecule tested an oxidation, fluoride's attack on Si, or any bond of Si or Ge but Si–O, and nothing tested HfO₂, ZrO₂, a low-k film or any III–V compound but AlN. For metals, ωB97M-V's barriers are 15 kJ/mol (29%) too low on average for eight exchanges on dissolved Al and Ga. Against nine etch rates of metals' oxides they are 44 (54%) too low, and order only 8 of 14 clear pairs rightly. In our own tests, three new searches in place of the one, with an earlier and less thorough way of following them up, moved 102 barriers by 4 kJ/mol (6%) on average, 13 of them by over 10, and by at most 26. Converging and vibrating the structures again in a triple-zeta basis on every atom moved 21 smaller cases' barriers by 1.2 kJ/mol (1.4%) on average, and by at most 4. The forces leave out the grid's response. Adding it, on a finer grid, moved 34 structures' free energies by 0.3 kJ/mol on average (0.4% of a typical barrier), and by at most 3.", "separate_reactants": {"about": "The zero of every level is the cluster alone at 1 mol/L, and the etchant together with its waters at 1 mol/L, each in the continuum. That leaves out the coming together of Cl⁻ and H₃O⁺ from a dilute bath, whose free energy is +22 kJ/mol by ωB97M-V at 1 mol/L, from three waters round each. The cluster's form has NH₂(Al)(Al) and OH(Al) in place of the named form's NH(Al)(Al) and OH₂(Al), since none was found that is clearly lower by ωB97M-V. Its metal has taken up no more water there, so the other levels include any that it then binds.", "cluster": {"centre": "Al6", "centre's_charge": 1.25, "centre's_neighbours": [{"atoms": "Al6–N5", "group": "NH₂(Al), which leaves", "length_ang": 1.907, "bond_order": 0.47, "charge": -1.07, "hydrogen_bonds_accepted": 0}, {"atoms": "Al6–O7", "group": "OH", "length_ang": 1.756, "bond_order": 0.56, "charge": -0.91, "hydrogen_bonds_accepted": 1, "angle_from_the_leaving_atom": 103}, {"atoms": "Al6–Cl8", "group": "Cl", "length_ang": 2.163, "bond_order": 0.81, "charge": -0.47, "hydrogen_bonds_accepted": 0, "angle_from_the_leaving_atom": 110}, {"atoms": "Al6–Cl9", "group": "Cl", "length_ang": 2.163, "bond_order": 0.79, "charge": -0.47, "hydrogen_bonds_accepted": 0, "angle_from_the_leaving_atom": 108}], "highest_filled_eV": -10.678, "lowest_empty_eV": 0.394}, "etchant_with_its_waters": {"molecules": "Cl⁻ + H₃O⁺ + 2 H₂O", "highest_filled_eV": -9.665}}, "mechanism": "binding first: the metal takes a new group, beside its waters or in place of one, and the bond breaks afterwards", "lowest_path_found": [{"point": "the reactants' complex", "molecules": "Al₂H₁₂NO₆Cl₂⁺ + Cl⁻ + H₂O", "free_energy_at_25_C_kJ_per_mol": {"ωB97M-V": -45.5, "PBE0-D3(BJ)": -32.2, "r²SCAN-D4": -39.8, "LC-ωPBE-D3(BJ)": -39.9, "ωB97M-V in C-PCM": -49.9}, "energy_without_thermal_terms_by_ωB97M-V_kJ_per_mol": -120.9, "centre": "Al6", "centre's_charge": 1.23, "centre's_neighbours": [{"atoms": "Al6–N5", "group": "NH₂(Al), which leaves", "length_ang": 1.887, "bond_order": 0.5, "charge": -1.05, "hydrogen_bonds_accepted": 0}, {"atoms": "Al6–O7", "group": "OH", "length_ang": 1.763, "bond_order": 0.55, "charge": -0.91, "hydrogen_bonds_accepted": 2, "angle_from_the_leaving_atom": 106}, {"atoms": "Al6–Cl8", "group": "Cl", "length_ang": 2.172, "bond_order": 0.78, "charge": -0.47, "hydrogen_bonds_accepted": 0, "angle_from_the_leaving_atom": 108}, {"atoms": "Al6–Cl9", "group": "Cl", "length_ang": 2.171, "bond_order": 0.8, "charge": -0.47, "hydrogen_bonds_accepted": 0, "angle_from_the_leaving_atom": 111}], "imaginary_modes_counted_as_real_per_cm": ["106i", "11i"]}, {"point": "saddle 1", "what": "Between the two ends of its descents, Al6–Cl10 forms.", "unstable_mode_per_cm": "46i", "that_mode_mostly_changes": ["Al6–Cl10"], "free_energy_at_25_C_kJ_per_mol": {"ωB97M-V": -10.5, "PBE0-D3(BJ)": 0.0, "r²SCAN-D4": -3.2, "LC-ωPBE-D3(BJ)": -7.2, "ωB97M-V in C-PCM": -15.4}, "energy_without_thermal_terms_by_ωB97M-V_kJ_per_mol": -81.7, "centre": "Al6", "centre's_charge": 1.13, "centre's_neighbours": [{"atoms": "Al6–N5", "group": "NH₂(Al), which leaves", "length_ang": 1.926, "bond_order": 0.45, "charge": -1.05, "hydrogen_bonds_accepted": 0}, {"atoms": "Al6–O7", "group": "OH", "length_ang": 1.764, "bond_order": 0.58, "charge": -0.93, "hydrogen_bonds_accepted": 1, "angle_from_the_leaving_atom": 127}, {"atoms": "Al6–Cl8", "group": "Cl", "length_ang": 2.184, "bond_order": 0.78, "charge": -0.48, "hydrogen_bonds_accepted": 0, "angle_from_the_leaving_atom": 113}, {"atoms": "Al6–Cl9", "group": "Cl", "length_ang": 2.323, "bond_order": 0.58, "charge": -0.54, "hydrogen_bonds_accepted": 1, "angle_from_the_leaving_atom": 92}, {"atoms": "Al6–Cl10", "group": "Cl", "length_ang": 2.66, "bond_order": 0.36, "charge": -0.63, "hydrogen_bonds_accepted": 1, "angle_from_the_leaving_atom": 83}]}, {"point": "intermediate 1", "what": "an intermediate with the bond whole, and a new group other than water on the metal", "molecules": "Al₂H₁₂NO₆Cl₃ + H₂O", "free_energy_at_25_C_kJ_per_mol": {"ωB97M-V": -21.3, "PBE0-D3(BJ)": -3.6, "r²SCAN-D4": -8.8, "LC-ωPBE-D3(BJ)": -16.6, "ωB97M-V in C-PCM": -32.2}, "energy_without_thermal_terms_by_ωB97M-V_kJ_per_mol": -98.1, "centre": "Al6", "centre's_charge": 1.09, "centre's_neighbours": [{"atoms": "Al6–N5", "group": "NH₂(Al), which leaves", "length_ang": 1.974, "bond_order": 0.44, "charge": -1.03, "hydrogen_bonds_accepted": 0}, {"atoms": "Al6–O1", "group": "OH₂", "length_ang": 1.948, "bond_order": 0.35, "charge": -0.73, "hydrogen_bonds_accepted": 0, "angle_from_the_leaving_atom": 95}, {"atoms": "Al6–O7", "group": "OH₂", "length_ang": 2.001, "bond_order": 0.32, "charge": -0.68, "hydrogen_bonds_accepted": 0, "angle_from_the_leaving_atom": 178}, {"atoms": "Al6–Cl8", "group": "Cl", "length_ang": 2.305, "bond_order": 0.63, "charge": -0.56, "hydrogen_bonds_accepted": 0, "angle_from_the_leaving_atom": 95}, {"atoms": "Al6–Cl9", "group": "Cl", "length_ang": 2.391, "bond_order": 0.52, "charge": -0.55, "hydrogen_bonds_accepted": 1, "angle_from_the_leaving_atom": 92}, {"atoms": "Al6–Cl10", "group": "Cl", "length_ang": 2.382, "bond_order": 0.54, "charge": -0.55, "hydrogen_bonds_accepted": 1, "angle_from_the_leaving_atom": 93}]}, {"point": "saddle 2", "what": "Between the two ends of its descents, Al6–N5 breaks.", "unstable_mode_per_cm": "112i", "that_mode_mostly_changes": ["N5–Al6"], "free_energy_at_25_C_kJ_per_mol": {"ωB97M-V": 36.6, "PBE0-D3(BJ)": 48.4, "r²SCAN-D4": 44.2, "LC-ωPBE-D3(BJ)": 42.9, "ωB97M-V in C-PCM": 24.1}, "energy_without_thermal_terms_by_ωB97M-V_kJ_per_mol": -35.2, "centre": "Al6", "centre's_charge": 1.07, "centre's_neighbours": [{"atoms": "Al6–N5", "group": "NH₂(Al), which leaves", "length_ang": 3.02, "bond_order": 0.1, "charge": -1.07, "hydrogen_bonds_accepted": 0}, {"atoms": "Al6–O7", "group": "OH", "length_ang": 1.773, "bond_order": 0.52, "charge": -0.88, "hydrogen_bonds_accepted": 2, "angle_from_the_leaving_atom": 77}, {"atoms": "Al6–Cl8", "group": "Cl", "length_ang": 2.168, "bond_order": 0.77, "charge": -0.47, "hydrogen_bonds_accepted": 0, "angle_from_the_leaving_atom": 77}, {"atoms": "Al6–Cl9", "group": "Cl", "length_ang": 2.191, "bond_order": 0.73, "charge": -0.46, "hydrogen_bonds_accepted": 1, "angle_from_the_leaving_atom": 79}, {"atoms": "Al6–Cl10", "group": "Cl", "length_ang": 2.213, "bond_order": 0.73, "charge": -0.51, "hydrogen_bonds_accepted": 0, "angle_from_the_leaving_atom": 178}]}, {"point": "the products' complex", "molecules": "AlH₆O₃Cl₃ + AlH₆NO₃ + H₂O", "free_energy_at_25_C_kJ_per_mol": {"ωB97M-V": -74.9, "PBE0-D3(BJ)": -60.1, "r²SCAN-D4": -66.1, "LC-ωPBE-D3(BJ)": -70.7, "ωB97M-V in C-PCM": -96.0}, "energy_without_thermal_terms_by_ωB97M-V_kJ_per_mol": -137.2, "centre": "Al6", "centre's_charge": 1.1, "centre's_neighbours": [{"atoms": "Al6–N5", "group": "NH₃(Al), which leaves", "length_ang": 4.572, "bond_order": 0, "charge": -0.83, "hydrogen_bonds_accepted": 0}, {"atoms": "Al6–O7", "group": "OH₂", "length_ang": 1.909, "bond_order": 0.38, "charge": -0.72, "hydrogen_bonds_accepted": 0}, {"atoms": "Al6–Cl8", "group": "Cl", "length_ang": 2.347, "bond_order": 0.56, "charge": -0.56, "hydrogen_bonds_accepted": 1}, {"atoms": "Al6–Cl9", "group": "Cl", "length_ang": 2.369, "bond_order": 0.55, "charge": -0.57, "hydrogen_bonds_accepted": 1}, {"atoms": "Al6–Cl10", "group": "Cl", "length_ang": 2.299, "bond_order": 0.63, "charge": -0.56, "hydrogen_bonds_accepted": 0}, {"atoms": "Al6–O11", "group": "OH₂", "length_ang": 1.93, "bond_order": 0.36, "charge": -0.73, "hydrogen_bonds_accepted": 0}, {"atoms": "Al6–O12", "group": "OH₂", "length_ang": 1.956, "bond_order": 0.35, "charge": -0.71, "hydrogen_bonds_accepted": 0}]}], "barrier": {"at_25_C_kJ_per_mol": {"ωB97M-V": 82.1, "PBE0-D3(BJ)": 80.5, "r²SCAN-D4": 84.0, "LC-ωPBE-D3(BJ)": 82.8, "ωB97M-V in C-PCM": 74.0}, "range_over_the_methods_kJ_per_mol": 10.0, "that_range_as_percent_of_ωB97M-V's_barrier": 12, "by_ωB97M-V_it_runs": "from the reactants' complex to saddle 2", "its_parts_by_ωB97M-V_kJ_per_mol": {"energy_in_a_vacuum": 60.6, "the_continuum": 25.1, "zero_point_energy": -6.2, "thermal_enthalpy": -0.8, "minus_T_times_entropy": 3.5}, "the_same_rise_by_the_structures'_B3LYP-D4_kJ_per_mol": 81.2}, "rates": [{"celsius": 25, "barrier_by_ωB97M-V_kJ_per_mol": 82.1, "log10_of_the_rate_per_second_with_1_mol_per_L_of_etchant_with_its_parts_together": {"ωB97M-V": -1.6, "PBE0-D3(BJ)": -1.3, "r²SCAN-D4": -1.9, "LC-ωPBE-D3(BJ)": -1.7, "ωB97M-V in C-PCM": -0.2}}, {"celsius": 80, "barrier_by_ωB97M-V_kJ_per_mol": 83.0, "log10_of_the_rate_per_second_with_1_mol_per_L_of_etchant_with_its_parts_together": {"ωB97M-V": 0.6, "PBE0-D3(BJ)": 0.8, "r²SCAN-D4": 0.3, "LC-ωPBE-D3(BJ)": 0.5, "ωB97M-V in C-PCM": 1.8}}], "net_reaction": {"about": "That bond's reaction with the neutral reagent, between separate molecules in the continuum with no explicit water, each at 1 mol/L but for water, which is pure. The form of [OH][Al]([OH])(<-[OH2])[NH][Al](<-[OH2])([Cl])[Cl] that is used has NH₂(Al)(Al) and OH(Al) in place of the named form's NH(Al)(Al) and OH₂(Al), since none was found that is clearly lower by ωB97M-V. The form of [NH2][Al]([OH])([OH])<-[OH2] that is used has NH₃(Al) and OH(Al) in place of the named form's NH₂(Al) and OH₂(Al), since none was found that is clearly lower by ωB97M-V. Against eight measured equilibria, ωB97M-V's net reactions are 28 kJ/mol (109%) too favourable for the four in which HF replaces a borate's OH, and 6 (47%) off on average for the rest.", "smiles": "Cl + [OH][Al]([OH])(<-[OH2])[NH][Al](<-[OH2])([Cl])[Cl] >> [NH2][Al]([OH])([OH])<-[OH2] + [OH2]->[Al]([Cl])([Cl])[Cl]", "free_energy_at_25_C_kJ_per_mol": {"ωB97M-V": -53.7, "PBE0-D3(BJ)": -50.6, "r²SCAN-D4": -50.9, "LC-ωPBE-D3(BJ)": -50.8, "CCSD(T)": -57.2, "ωB97M-V in C-PCM": -42.0}, "energy_without_thermal_terms_by_ωB97M-V_kJ_per_mol": -46.2}, "starts_in_the_search": 11739, "doubts": ["Some of these results are doubtful; see the notes after them."], "series": ["MCl₂(H₂O)–NHM(OH)₂(H₂O), in which what changes is the element M", "AlCl₂(H₂O)–NHAl(OH)₂(H₂O) with each etchant"], "structures_ang": {"the separate cluster": ["O -1.028 2.633 0.180", "Al -0.189 1.245 -0.426", "O 0.377 1.184 -2.060", "O 1.226 1.068 0.761", "N -1.105 -0.417 -0.158", "Al -0.098 -1.999 0.186", "O 1.211 -1.407 1.197", "Cl -1.338 -3.459 1.192", "Cl 0.607 -2.786 -1.702", "H -1.687 3.067 -0.378", "H 0.851 1.942 -2.426", "H -1.715 -0.580 -0.970", "H 1.270 1.646 1.541", "H -1.755 -0.280 0.627", "H 1.995 -1.943 1.383", "H 1.378 0.087 1.054"], "the reactants' complex": ["O -1.085 0.307 -1.205", "Al -0.325 1.008 0.447", "O 0.343 1.553 2.255", "O -0.690 2.710 0.050", "N 1.534 1.079 -0.281", "Al 2.271 -0.275 -1.368", "O 1.625 -1.795 -0.751", "Cl 1.652 0.081 -3.419", "Cl 4.440 -0.263 -1.254", "Cl -2.543 -2.376 1.327", "O -2.110 0.675 1.293", "O 0.057 -0.790 1.083", "O -1.010 -2.285 -1.542", "H -1.087 -0.685 -1.403", "H 0.338 0.894 2.969", "H -0.038 2.369 2.621", "H -1.609 3.006 0.073", "H 1.595 1.974 -0.779", "H 2.209 -2.553 -0.609", "H -0.054 -2.321 -1.308", "H -2.430 -0.267 1.318", "H -2.849 1.202 0.948", "H 0.689 -1.302 0.496", "H -0.706 -1.400 1.257", "H 2.153 1.204 0.528", "H -1.484 -2.524 -0.717", "H -0.886 0.775 -2.030"], "saddle 1": ["O -0.886 -0.482 -1.112", "Al 0.508 -1.194 -0.100", "O 0.511 -2.925 0.101", "O -0.576 -0.929 1.463", "N 1.814 0.011 0.648", "Al 1.523 1.913 0.564", "O 0.229 2.744 -0.299", "Cl 3.252 3.065 1.236", "Cl 0.322 1.886 2.553", "Cl 2.566 1.647 -1.868", "O -3.100 -1.638 1.419", "O 1.608 -1.214 -1.736", "O -2.117 1.530 -0.192", "H -0.749 -0.326 -2.060", "H 1.002 -3.448 -0.545", "H -0.518 -0.056 1.912", "H -1.544 -1.206 1.448", "H 1.922 -0.228 1.640", "H 0.428 2.852 -1.242", "H -1.293 2.104 -0.205", "H -3.436 -1.650 0.508", "H -3.223 -2.545 1.740", "H 1.274 -1.649 -2.538", "H 1.955 -0.316 -2.001", "H 2.730 -0.185 0.232", "H -2.737 1.938 -0.817", "H -1.464 0.298 -0.749"], "intermediate 1": ["O -1.523 0.862 -0.252", "Al 0.498 -1.692 0.347", "O -1.265 -1.664 0.017", "O 0.201 -1.645 2.353", "N 1.176 0.103 0.496", "Al 0.051 1.725 0.503", "O -1.143 3.331 0.505", "Cl 1.684 3.084 1.398", "Cl -0.834 1.192 2.659", "Cl 0.687 2.308 -1.717", "O 1.524 -3.110 0.528", "O 0.797 -1.802 -1.578", "O -0.471 -0.196 -3.214", "H -1.527 -0.165 -0.191", "H -1.840 -1.916 0.752", "H -0.239 -0.808 2.649", "H -0.299 -2.379 2.748", "H 1.749 0.167 1.343", "H -2.039 3.210 0.866", "H -1.722 1.094 -1.173", "H -0.185 -0.272 -4.137", "H 1.737 -3.381 1.430", "H 0.310 -1.205 -2.227", "H 1.714 -1.873 -1.885", "H 1.843 0.253 -0.266", "H -0.118 0.668 -2.902", "H -0.768 4.110 0.949"], "saddle 2": ["O -0.625 0.887 2.643", "Al -0.353 0.526 0.930", "O -2.215 -0.038 0.658", "O 0.177 -1.285 0.677", "N -0.330 1.390 -0.663", "Al 1.090 -0.252 -2.762", "O 0.139 -1.463 -1.883", "Cl -0.004 1.210 -3.930", "Cl 2.802 0.577 -1.675", "Cl 2.080 -1.499 -4.299", "O -2.560 -1.073 -1.713", "O 1.530 1.040 1.244", "O 1.729 0.371 3.833", "H -1.507 0.751 3.011", "H -2.598 -0.638 1.318", "H 1.048 -1.536 1.025", "H 0.196 -1.467 -0.329", "H 0.328 2.136 -0.868", "H 0.261 -2.368 -2.209", "H 2.017 1.080 4.426", "H -2.852 -0.423 -2.370", "H -1.595 -1.209 -1.889", "H 1.907 0.781 2.125", "H 2.163 0.821 0.535", "H -1.168 1.544 -1.218", "H 0.775 0.563 3.633", "H -2.433 -0.427 -0.251"], "the products' complex": ["O -1.999 1.712 0.769", "Al -1.341 2.653 -0.566", "O -0.945 1.501 -1.835", "O -2.159 4.111 -1.030", "N 0.337 3.261 0.192", "Al 0.657 -1.281 0.604", "O -0.488 -0.152 1.634", "Cl 2.136 0.458 0.061", "Cl -0.838 -3.110 0.781", "Cl 1.768 -1.826 2.542", "O -0.345 -0.831 -0.982", "O 1.809 -2.428 -0.482", "O 1.701 -4.964 0.239", "H -2.915 1.403 0.726", "H -0.494 1.791 -2.640", "H 2.716 -2.101 -0.598", "H -2.972 4.062 -1.550", "H 0.825 3.935 -0.409", "H 0.227 3.711 1.107", "H -0.165 0.116 2.508", "H 0.980 2.462 0.321", "H -1.098 0.589 1.267", "H -0.535 0.116 -1.326", "H 1.866 -3.406 -0.257", "H -1.155 -1.354 -1.100", "H 0.775 -4.836 0.525", "H 1.651 -5.591 -0.500"]}, "notes_on_the_results": {"doubts": ["For the reactants' complex: a further imaginary mode of 106i cm⁻¹ remained, though it was pushed along that mode and relaxed again."]}, "run_times": ["search by a learned potential (OrbMol-v2) plus a model of solvation (27 atoms): 905 s on 32 vCPUs (AMD EPYC).", "convergence of saddles, with the descents to their ends, by B3LYP-D4 in C-PCM water, in PySCF, 2 runs (27 atoms): 642 to 1,158 s each on 16 vCPUs (AMD EPYC).", "relaxation of the lowest candidates by B3LYP-D4 in C-PCM water, in PySCF, 8 runs (27 atoms): 83 to 791 s each on 16 vCPUs (AMD EPYC).", "search by a learned potential (OrbMol-v2) plus a model of solvation, 11 runs (11 to 27 atoms): 48 to 882 s each on 16 vCPUs (AMD EPYC, Intel Xeon).", "vibrations by B3LYP-D4 in C-PCM water, in PySCF, 7 runs (27 atoms): 649 to 965 s each on 32 vCPUs (AMD EPYC).", "def2-TZVPD single points in PySCF, in four functionals in SMD water, and in ωB97M-V also in C-PCM and a vacuum, 8 runs (27 atoms): 642 to 763 s each on 8 vCPUs (AMD EPYC, Intel Xeon).", "relaxation of the lowest candidates by B3LYP-D4 in C-PCM water, in PySCF (16 atoms): 231 s on 8 vCPUs (AMD EPYC).", "vibrations by B3LYP-D4 in C-PCM water, in PySCF (16 atoms): 343 s on 16 vCPUs (AMD EPYC).", "relaxation of the lowest candidates by B3LYP-D4 in C-PCM water, in PySCF, 4 runs (2 to 11 atoms): 16 to 324 s each on 4 vCPUs (AMD EPYC).", "vibrations by B3LYP-D4 in C-PCM water, in PySCF, 4 runs (2 to 11 atoms): 7 to 170 s each on 4 vCPUs (AMD EPYC, Intel Xeon).", "search by a learned potential (OrbMol-v2) plus a model of solvation, 2 runs (2 to 7 atoms): 9 to 130 s each on 4 vCPUs (AMD EPYC).", "def2-TZVPD single points in PySCF, in four functionals in SMD water, and in ωB97M-V also in C-PCM and a vacuum, 5 runs (2 to 16 atoms): 9 to 357 s each on 4 vCPUs (AMD EPYC)."]}